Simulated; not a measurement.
{"formula": "NiRh4Pt3", "space_group": "I4/mmm", "property": "plasma frequency and Fermi velocity", "method": {"name": "r²SCAN", "program": "The DFT code and BoltzTraP2 26.3.1", "known_error": "In our tests on 28 metals, its plasma frequencies missed the measured ones by 13% in the median and were mostly too high, most of all in the magnets Fe and FeSn, at 1.7 and 2.6 times the measured."}, "notes": ["BoltzTraP2 interpolated the bands from 3159 irreducible k-points. The sums over the Fermi surface are at 300 K, without spin–orbit coupling. The plasma frequency is Drude's, unscreened. All electrons are taken to have one mean free path λ, which isn't calculated. Correlations that make electrons heavier are left out.", "These are the figures of the magnetic order that is given, and can change much with that order.", "The remaining notes are on the crystal's structure and ground state.", "r²SCAN can give a metal moments that are too large, or that the real one lacks, and can choose the wrong order."], "values": {"plasma_frequency_eV": 6.37, "rms_fermi_velocity_1e5_m_per_s": 4.23, "resistivity_times_mean_free_path_1e-16_ohm_m2": 5.73, "lowest_plasma_frequency_eV": 6.08, "highest_plasma_frequency_eV": 6.51, "resistivity_times_mean_free_path_along_best_axis_1e-16_ohm_m2": 5.42, "resistivity_times_mean_free_path_along_worst_axis_1e-16_ohm_m2": 6.44, "spin_polarisation_of_current_percent": -27}, "structure": {"cell": {"a": 3.819, "c": 15.411}, "sites": [["Ni", "2a", 0, 0, 0], ["Rh", "8g", 0, 0.5, 0.1212], ["Pt", "2b", 0, 0, 0.5], ["Pt", "4e", 0, 0, 0.2507]], "relaxed_in": "r²SCAN", "starting_structure": "a calculated one from the Alexandria database"}, "ground_state": {"method": "r²SCAN", "program": "dft", "energy_above_hull_meV_per_atom": 33, "magnetic_order": "ferromagnetic"}, "notes_on_the_results": {"notes": ["The plasma frequency is 6.51 eV in the ab plane and 6.08 along c, with a root mean square of 6.37.", "The resistivity times λ is 5.42 × 10⁻¹⁶ Ω m² in the ab plane and 6.44 along c, with a harmonic mean of 5.73.", "The mean plasma frequency is 3.84 eV for the majority spin and 5.08 eV for the minority spin, which add in squares. In these sums the two spins have 0.55 and 0.67 states per eV and atom, with root-mean-square velocities of 3.80 and 4.56 × 10⁵ m/s. With one relaxation time, the current's spin polarisation is 27%, in favour of the minority spin."]}, "run_times": {"this_property": ["r²SCAN single point with band energies, 17 runs (8 atoms, 784 k-points, spin-polarised): from 9 s (bands at 72 k-points) to 37 s (bands at 452 k-points) on 16 vCPUs (AMD EPYC), summing to 6.8 min.", "BoltzTraP2, band interpolation and Boltzmann transport, 5 runs (8 atoms): from 11 s (26 bands, 456 irreducible k-points) to 83 s (25 bands, 3,159 irreducible k-points) on 4 vCPUs (AMD EPYC), summing to 2.3 min.", "Together these used 2.0 vCPU-hours."]}}